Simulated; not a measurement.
{"molecule": "InI", "what": "The cross section and rate for the ionisation of indium monoiodide by electrons, with its polarisability, in the gas", "formula": "IIn", "about": "Each species is calculated as one molecule in vacuum, in its lowest form found. Molecules are chosen to fill series, and some have never been made.", "series": ["The ions of MI, in the gas", "The ions of InX, in the gas", "The ions of InHₙI, in the gas", "The ions of InMeₙI, in the gas", "The ions of InFₙI, in the gas", "The ions of InClₙI, in the gas", "The ions of InBrₙI, in the gas", "The ions of InIₙ, in the gas"], "method": {"structure": "The lowest form found of the neutral, a singlet, from starts that the learned potential OrbMol-v2 proposed. It was relaxed in ωB97X-D3(BJ), in PySCF.", "cross_section": "The binary-encounter-Bethe (BEB) model of Kim and Rudd (Phys. Rev. A 50, 3954), a formula with no fitted constant, on the binding and kinetic energies of Hartree–Fock orbitals from PySCF 2.15.1. Those are in def2-TZVP. The level with the largest share (94%) of the orbital that ωB97X-D3(BJ)'s ion lacks is moved to ωB97M-V's vertical ionisation energy, as is any that lies above that, and the others keep Hartree–Fock's energies, which are often too deep. The rates depend strongly on those levels, so they're rougher than the peak. It's the total over all the ions that a collision gives, but leaves out excitation followed by autoionisation. Orbitals of like energies are listed together. Atoms beyond Ne have that basis uncontracted, and SBKJC core potentials, after Huo and Kim (Chem. Phys. Lett. 319, 576). Ionisation from those cores is left out.", "on_G₀W₀'s_levels": "The same sum, on ωB97X-D3(BJ)'s orbitals in that basis, with their binding energies from PySCF's G₀W₀ (density-fitted, by analytic continuation), and with no level moved. Each estimates a band of the photoelectron spectrum, without spin–orbit coupling, though beyond about 20 eV a real band often breaks up into satellites. Levels that DFT puts deeper than 40 eV only keep DFT's energies, and are marked so. A level's make-up is Löwdin's, in the free atoms' orbitals.", "dipole_and_polarisability": "ωB97M-V without its VV10 term, in PySCF, with all electrons in x2c-TZVPPall and diffuse functions. The polarisability is the electronic part alone, from the dipole in small static fields."}, "checks_against_measurements": ["On 13 measured peak cross sections of main-group molecules (etchants, CO2 and halides of Si, Ga, Ge and Sn), BEB on Hartree–Fock's levels is off by a mean of 1.54 Å² (20.6%), and it misses the limits that were set beforehand (20% in values, 50% in their differences, and 85% of those with the right sign). Its mean signed error is -9.8%, and its largest is 3.71 Å². Its differences between related molecules are 38% off, and 10 of the 11 that are clearly not zero have the right sign. On those 13, BEB on G₀W₀'s levels is off by 22.7%, and misses the limits too. On 7 more (alcohols, oxides of nitrogen and C2H2), which are too few to judge, the two are off by 12.5% and 20.6%, or 16.1% and 19.5% with a rough value for SiMe4.", "The rates, and the cross sections away from the peak, aren't checked.", "On 240 measured photoelectron bands up to 20 eV, of 50 small closed-shell molecules with no metal (matched in order), G₀W₀ is off by a mean of 0.24 eV (1.6%) and at most 1.0 eV, which passes the limit of 3% that was set beforehand. On 58 measured first bands of closed shells, many with heavy atoms, G₀W₀ is off by a mean of 0.15 eV (1.3%) and at most 0.5 eV, which passes the limit of 3% that was set beforehand. Radicals' aren't checked.", "On 16 measured polarisabilities (of hydrides, halides, three metallocenes and OsO4), ωB97M-V is off by a mean of 0.31 Å³ (3.6%), which passes the limit of 6% that was set beforehand, as do its trends. It had no case like this one, so this counts as unchecked."], "vertical_ionisation_energy_eV": {"ωB97M-V": 8.69, "PBE0-D3(BJ)": 8.66, "r²SCAN-D4": 8.68, "B2GP-PLYP-D3(BJ)": 8.69, "CCSD(T)": 8.71}, "Hartree–Fock_orbitals_[binding_eV,kinetic_eV,electrons]": [[8.5, 16.2, 2, "moved to the ionisation energy"], [9.8, 12.6, 4], [12.7, 15.1, 2], [23.3, 13.3, 2], [28.4, 122.2, 10], [97.9, 89.5, 6], [145.2, 59.8, 2]], "BEB_cross_section_Å²": {"10 eV": 0.46, "12 eV": 1.88, "15 eV": 3.92, "20 eV": 6.33, "30 eV": 8.69, "50 eV": 10.0, "70 eV": 9.87, "100 eV": 9.09, "200 eV": 6.83, "500 eV": 3.95, "1000 eV": 2.4}, "its_peak": {"eV": 54, "Å²": 10.1}, "BEB_rate_coefficient_for_Maxwellian_electrons_m³_per_s": {"kT = 2 eV": {"value": 8.3e-16, "with_the_methods'_highest_and_lowest_ionisation_energies": [8.2e-16, 8.4e-16]}, "kT = 3 eV": {"value": 5.2e-15, "with_the_methods'_highest_and_lowest_ionisation_energies": [5.2e-15, 5.2e-15]}, "kT = 5 eV": {"value": 2.5e-14, "with_the_methods'_highest_and_lowest_ionisation_energies": [2.5e-14, 2.5e-14]}, "kT = 10 eV": {"value": 9.8e-14, "with_the_methods'_highest_and_lowest_ionisation_energies": [9.8e-14, 9.9e-14]}}, "on_G₀W₀'s_levels": {"G₀W₀_levels_[binding_eV,kinetic_eV,electrons,make-up]": [[8.8, 17.2, 2, "48% I 5p, 33% In 5s"], [9.4, 12.9, 4, "94% I 5p"], [12.6, 16.4, 2, "58% In 5s, 37% I 5p"], [20.1, 16.8, 2, "84% I 5s"], [25.0, 120.2, 10, "99% In 4d"], [85.5, 89.8, 6, "100% In 4p", "DFT's"], [128.7, 60.5, 2, "100% In 4s", "DFT's"]], "BEB_cross_section_Å²": {"10 eV": 0.608, "12 eV": 2.09, "15 eV": 4.18, "20 eV": 6.61, "30 eV": 9.23, "50 eV": 10.7, "70 eV": 10.5, "100 eV": 9.69, "200 eV": 7.31, "500 eV": 4.24, "1000 eV": 2.57}, "its_peak": {"eV": 54, "Å²": 10.7}, "BEB_rate_coefficient_for_Maxwellian_electrons_m³_per_s": {"kT = 2 eV": 9.1e-16, "kT = 3 eV": 5.6e-15, "kT = 5 eV": 2.7e-14, "kT = 10 eV": 1e-13}, "agreement": "Its first level, at 8.78 eV, is within 1% of ωB97M-V's vertical ionisation energy without its spin–orbit shift. Its peak is 6% above that on Hartree–Fock's levels, and its rate at kT = 3 eV is 8% above theirs."}, "in_ωB97M-V": {"dipole_moment_D": 3.19, "mean_polarisability_Å³": 12.3}, "atoms_in_ωB97X-D3(BJ)_Å": "In 0.000 0.000 0.000; I -1.673 -2.090 -0.333", "run_times": ["ωB97X-D3(BJ) relaxations of a neutral species, with its vibrations, and its single points in four functionals and with spin–orbit coupling, and its ions at that structure, its Hartree–Fock orbitals and its dipole in small fields, in PySCF (2 atoms): 141 s on 4 vCPUs (Intel Xeon).", "ωB97X-D3(BJ) single points of a neutral and its cation, with the neutral's Hartree–Fock orbitals and G0W0 levels, in PySCF (2 atoms): 21 s on 4 vCPUs (AMD EPYC)."]}